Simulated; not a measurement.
{"formula": "AgIn5Te8", "space_group": "C2", "property": "orbital make-up of the electronic states", "method": {"name": "r²SCAN+rVV10, with Löwdin's projections of the states", "program": "our DFT code", "known_error": "In our tests on 61 crystals, our DFT code and VASP agreed within 0.05 eV on a centre and 1 point on a share nine times in ten, but another choice of orbitals often changes a share by 10 to 60% of itself, and typically moves a centre by 0.1 eV, or by 0.3 for an early metal's d and 0.7 for a metal's p."}, "notes": ["Our DFT code projects the states on free atoms' orbitals, made orthogonal by Löwdin's method, and our own script averages over energy, so counts and shares are approximate.", "A shell's centre is the mean energy of the middle 80% of its filled states, over all its element's atoms, and its marks are the means around their 10% and 90% points. Its count includes its share of the bonds, so a formally empty shell has one too.", "Energies are from the valence-band top, and states are counted down to −12 eV, or −17 for In 5s, In 5p, Te 5s and Te 5p. A shell may have gaps between its marks, so its centre is a mean and needn't be a level. Weight in a distant band can pull a mark far out, and the centre too.", "The shares of the highest filled and the lowest empty state are means over any states that are degenerate with them. Those within 0.3 eV can differ, since a flatter band nearby can outweigh that state.", "The rest of the states lies in shells that aren't named, such as most elements' outer s, or in no orbital, as between the atoms. Most metals' empty p shells aren't projected on, so their neighbours' counts and shares take in part of that weight.", "These states are calculated without spin–orbit coupling, which would split In 5p and Te 5p.", "The remaining notes are on the crystal's structure and ground state.", "r²SCAN+rVV10 puts Cu's and Ag's filled d levels too high, so such a compound's gap is typically 0.6 to 1.1 eV too narrow, and can close.", "With spin–orbit coupling a gap in r²SCAN+rVV10 is usually too narrow, so it needn't be nearer the real one than the gap without."], "values": {"filled_shells": {"Ag 4d": {"electrons_per_atom": 9.9, "centre_eV": -3.67, "lower_mark_eV": -4.2, "upper_mark_eV": -1.9}, "In 5s": {"electrons_per_atom": 1.1, "centre_eV": -6.19, "lower_mark_eV": -11.5, "upper_mark_eV": -3.8}, "In 5p": {"electrons_per_atom": 1.7, "centre_eV": null, "lower_mark_eV": null, "upper_mark_eV": -1.6}, "Te 5s": {"electrons_per_atom": 1.7, "centre_eV": -11.08, "lower_mark_eV": -11.9, "upper_mark_eV": -7.2}, "Te 5p": {"electrons_per_atom": 4.3, "centre_eV": -2.54, "lower_mark_eV": -5.2, "upper_mark_eV": -0.8}}, "shares_within_0.3_eV_of_the_valence_band_top_percent": {"Te 5p": 83, "Ag 4d": 9, "In 5p": 3, "Te 5s": 1, "In 5s": 1, "the rest": 3}, "shares_within_0.3_eV_of_the_conduction_band_bottom_percent": {"In 5s": 40, "Te 5p": 39, "Te 5s": 10, "In 5p": 7, "the rest": 4}, "shares_of_the_highest_filled_state_percent": {"Te 5p": 85, "Ag 4d": 9, "In 5p": 2, "Te 5s": 1, "In 5s": 1, "the rest": 3}, "shares_of_the_lowest_empty_state_percent": {"In 5s": 44, "Te 5p": 34, "Te 5s": 13, "In 5p": 5, "the rest": 4}}, "structure": {"cell": {"a": 8.858, "b": 12.461, "c": 8.863, "beta": 90.23}, "sites": [["Ag", "2a", 0, 0, 0], ["In", "2a", 0, 0.4843, 0], ["In", "2b", 0, 0.0081, 0.5], ["In", "2b", 0, 0.4939, 0.5], ["In", "4c", 0.2369, 0.2458, 0.2454], ["Te", "4c", 0.0185, 0.6318, 0.2478], ["Te", "4c", 0.0333, 0.1346, 0.7537], ["Te", "4c", 0.2425, 0.8598, 0.0234], ["Te", "4c", 0.2445, 0.8602, 0.4747]], "relaxed_in": "r²SCAN+rVV10", "starting_structure": "a calculated one from the Materials Project"}, "ground_state": {"method": "r²SCAN+rVV10", "program": "our DFT code", "energy_above_hull_meV_per_atom": 0, "magnetic_order": "none"}, "notes_on_the_results": {"notes": ["Part of In 5p lies far down, among the s bands, which pull its lower mark down to −11.3 eV, and can pull its centre too, which comes out at −4.57 eV, so neither is given as a value."]}, "run_times": {"this_property": ["Our DFT code, r²SCAN+rVV10 single point with density of states (14 atoms, 4×4×4 k-mesh, 448-point k-mesh for the density of states): 1.7 min on 16 vCPUs (AMD EPYC)."]}}